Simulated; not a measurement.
{"formula": "GdFeGeO5", "space_group": "Pbam", "property": "relaxed structure and formation energy", "method": {"name": "r²SCAN+U (U = 2.5 eV on Fe)", "program": "dft", "known_error": "On oxides and halides with a U in our tests, it missed measured formation enthalpies by 0.03 eV per atom and volumes by 1% on average. Its competing phases and elements may have used any of our builds. Put on one zero, their energies agreed within 0.13 meV per atom in nine of ten, but about one magnetic run in fifty ended in another state."}, "notes": ["A learned potential took the relaxation's first steps, and DFT finished it. No distortion of lower symmetry was looked for, except any that an order of spins or orbitals brings, so the crystal may be unstable against one.", "The hull is built from a list of measured and predicted phases of these elements, in the same method. Most of those were relaxed by a learned potential and then loosely by DFT, which in a few left the potential's cell as it was.", "The energies of the metals with a U, and of O₂, F₂ and Cl₂, each have a shift that is fitted to measured formation enthalpies.", "A label such as O1 counts that element's sites, in the structure's order.", "Our list of phases has no other structure of this formula, so none was compared.", "In our tests on oxides, the gap in r²SCAN with a U missed measured ones by 0.5 eV on average, and was about as often too wide as too narrow.", "r²SCAN+U can choose the wrong magnetic order, or give one to a crystal that really has none."], "caution": "Some of these results are doubtful; see the notes after them.", "values": {"formation_energy_eV_per_atom": -2.498, "energy_above_hull_meV_per_atom": 12, "band_gap_eV": 1.95, "gap_is_direct": true, "least_direct_gap_eV": 1.95, "density_g_per_cm3": 6.62, "volume_Å3_per_atom": 11.46, "magnetic_order": "antiferromagnetic", "kind_of_order_is_decided_in_this_method": true, "net_moment_μB_per_formula_unit": 0.0, "dimensions_of_bonding": 3, "is_polar": false, "nearest_neighbours_Å": {"Ge–O": 1.75, "Fe–O": 1.98, "Gd–O": 2.34}, "neighbours": {"Gd": "8 O at 2.34 to 2.53 Å", "Fe": "6 O (2 at 1.98, 2 at 1.99 and 2 at 2.04 Å) [FeO₆ octahedron, angles 85 to 93°]", "Ge": "5 O (1 at 1.75, 2 at 1.84 and 2 at 1.91 Å) [GeO₅ square pyramid]", "O1": "2 Ge at 1.91 Å (102° apart) and 2 Gd at 2.48 Å", "O2": "2 Fe at 1.98 Å (94° apart) and 2 Gd at 2.34 and 2.39 Å", "O3": "1 Ge at 1.75 Å and 2 Fe at 1.99 Å", "O4": "1 Ge at 1.84 Å, 1 Fe at 2.04 Å (Ge–O–Fe 128°) and 2 Gd at 2.41 and 2.53 Å"}, "shortest_distances_of_other_pairs_Å": {"Fe–Fe": 2.86, "Ge–Ge": 2.97, "Gd–Fe": 3.31, "Fe–Ge": 3.43, "Gd–Ge": 3.47, "Gd–Gd": 3.67}, "lowest_mixture_of_other_formulas": [{"formula": "Gd2Ge2O7", "space_group": "P4_12_12", "share_of_atoms": 0.688, "formation_energy_eV_per_atom": -2.877, "structure_is_from": "OQMD"}, {"formula": "Fe2O3", "space_group": "R-3c", "share_of_atoms": 0.312, "formation_energy_eV_per_atom": -1.703, "structure_is_from": "the Materials Project"}], "energy_above_that_mixture_meV_per_atom": 12}, "structure": {"cell": {"a": 7.44, "b": 8.556, "c": 5.762}, "sites": [["Gd", "4g", 0.1424, 0.3249, 0], ["Fe", "4e", 0, 0, 0.2515], ["Ge", "4h", 0.1144, 0.642, 0.5], ["O", "4f", 0, 0.5, 0.2905], ["O", "4g", 0.1712, 0.0524, 0], ["O", "4h", 0.1626, 0.077, 0.5], ["O", "8i", 0.1061, 0.7801, 0.256]], "relaxed_in": "r²SCAN+U (U = 2.5 eV on Fe)", "before_relaxation": {"source": "a guess, made by putting other elements into another crystal's structure, and relaxing or resizing it with learned potentials", "space_group": "Pbam", "cell": {"a": 7.346, "b": 8.378, "c": 5.707}, "sites": [["Gd", "4g", 0.143, 0.3251, 0], ["Fe", "4e", 0, 0, 0.2499], ["Ge", "4h", 0.1162, 0.6446, 0.5], ["O", "4f", 0, 0.5, 0.2889], ["O", "4g", 0.1653, 0.0536, 0], ["O", "4h", 0.1579, 0.0741, 0.5], ["O", "8i", 0.1051, 0.786, 0.2533]]}}, "notes_on_the_results": {"notes": ["Through its 8 O, Gd shares edges with 3 Gd, 4 Fe and 2 Ge, and corners with 2 Gd and 4 Ge. Through its 6 O, Fe shares edges with 4 Gd and 2 Fe, and corners with 4 Ge. Through its 5 O, Ge shares edges with 2 Gd and 1 Ge, and corners with 4 Gd and 4 Fe.", "The formation energy is relative to ferromagnetic hcp Gd, Fe's fitted energy, diamond Ge and O₂'s fitted energy.", "The Gd₂Ge₂O₇ in the mixture lies 8 meV per atom below a measured form, which is in space group P1 (COD 1528084).", "The relaxed crystal is itself among the listed phases, one built by analogy with a form of GdCrGeO₅.", "In rougher runs, whose k-points may differ, another magnetic order lies only 0.5 meV per Gd or Fe atom above the one that is given, and has a gap in r²SCAN+U that is about 0.6 eV wider.", "Occupations of the d shells' natural orbitals, out of 1 for each spin, with U = 2.5 eV on Fe: Fe, majority 1.00 × 3, 0.99 × 2 and minority 0.28, 0.25, 0.09 × 2, 0.08.", "The band gap is direct, at Γ. The valence bands are as high at the zone-boundary point k = (0.5, 0, 0), to within 0.01 eV. Here k is in the reciprocal axes of the conventional cell."]}, "run_times": {"relaxation_and_ground_state": ["The learned potential PET-OMat, first guess at the structure, which DFT may not use (32 atoms): 14 s on 4 vCPUs (AMD EPYC).", "r²SCAN+U single point, 10 runs (32 atoms, spin-polarised): from 15 s (24 k-points, light settings) to 78 s (32 k-points, light settings) on 4 vCPUs, summing to 10 min.", "r²SCAN+U single point, 41 runs (spin-polarised): from 6 s (32 atoms, 24 k-points, light settings) to 79 s (32 atoms, 120 k-points) on 16 vCPUs, summing to 14 min.", "r²SCAN+U relaxation, 3 runs (32 atoms, spin-polarised): from 19 s (24 k-points, 7 steps) to 64 s (120 k-points, 5 steps) on 16 vCPUs, summing to 1.8 min.", "r²SCAN+U search for the lowest filling of the orbitals (32 atoms, 8 k-points, spin-polarised, light settings): 3.7 min on 4 vCPUs (Intel Xeon).", "r²SCAN+U single point with band energies, 2 runs (32 atoms, 120 k-points, spin-polarised): 47 s (bands at 22 k-points) and 1.9 min (bands at 66 k-points) on 16 vCPUs (Intel Xeon).", "Together these used 5.8 vCPU-hours."]}}